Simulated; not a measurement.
{"formula": "Ac2NTeF", "space_group": "I-4m2", "property": "refractive index and optical absorption", "method": {"name": "r²SCAN+rVV10 by independent particles, moved to HSE06's gap, without excitons, local fields, phonons or spin–orbit coupling", "program": "dft", "known_error": "In our tests on 54 crystals with direct gaps over 1.2 eV, it missed the refractive index measured below the gap by 3% on average, while Abbe numbers were about a quarter too high, and absorption near the edge was often only half the measured."}, "notes": ["If p, d or f levels of Te form a band edge, spin–orbit coupling mixes them, which can shrink the spread between polarisations.", "The onsets share the error of HSE06's gap. In our tests on 150 semiconductors to which it gave 1 to 4 eV, HSE06 missed the measured gap by 0.3 eV on average, and was up to about 1 eV too narrow in ionic ones.", "Coordinates of k are in the reciprocal axes of the conventional cell.", "The remaining notes are on the crystal's structure and ground state.", "The gap in r²SCAN+rVV10 is typically 20 to 30% too narrow, by our tests."], "caution": "Some of these results are doubtful; see the notes after them.", "structure": {"cell": {"a": 4.244, "c": 13.739}, "sites": [["Ac", "4e", 0, 0, 0.3474], ["N", "2c", 0, 0.5, 0.25], ["Te", "2a", 0, 0, 0], ["F", "2d", 0, 0.5, 0.75]], "relaxed_in": "r²SCAN+rVV10", "starting_structure": "a calculated one from the Alexandria database"}, "values": {"refractive_index_at_long_wavelengths": 2.53, "electronic_permittivity": 6.38, "refractive_index_at_589_nm": 2.71, "refractive_index_at_589_nm_by_polarisation": {"across c": 2.75, "along c": 2.64}, "birefringence_at_long_wavelengths": 0.058, "birefringence_at_589_nm": 0.105, "abbe_number": null, "onset_of_direct_absorption_at_1_per_μm_eV": 2.76, "onset_above_band_gap_eV": 0.4, "onset_of_direct_absorption_at_10_per_μm_eV": 3.41, "direct_absorption_at_589_nm_per_μm": 0, "efficiency_of_an_ideal_solar_cell_0.5_μm_thick_by_direct_absorption_percent": 6.3}, "ground_state": {"method": "r²SCAN+rVV10", "program": "dft", "energy_above_hull_meV_per_atom": 0, "magnetic_order": "none"}, "notes_on_the_results": {"notes": ["Every transition is moved up by 0.42 eV, which makes the least direct gap 2.76 eV, as in HSE06. The band gap in HSE06 is 2.35 eV, and without phonons nothing is absorbed between the two.", "The transition across r²SCAN+rVV10's least direct gap, at the zone-boundary point k = (0, 0, 1), is allowed: its Kane energy 2|p|²/m is 3.93 eV, as a mean over polarisations (5.9 across c and 0.00 along c). That is summed over the 2 transitions within about 0.03 eV of the lowest.", "Some polarisation reaches 1 per μm at 2.76 eV, and at 3.25 eV all of them do, a spread of 0.50 eV. By axis, it is first reached at 2.76 eV across c and 3.25 eV along c.", "Up to 10 eV, the mean ε₂, smoothed by 0.1 eV, has a peak of 14 at 5.2 eV.", "The mean index rises by 0.1895 from 656 to 486 nm, for an Abbe number of 9.0, which doesn't count, since with phonons the crystal would absorb some of that light across its indirect gap.", "Sunlight (AM1.5G) offers 8.1 mA/cm² above the band gap of 2.35 eV, of which a film 500 nm thick on a mirror, with no reflection at its front, absorbs 3.4 by direct transitions. With only the radiative loss of a perfect absorber with that gap, a film's efficiency would be 6.3%. With so indirect a gap a real film also absorbs with a phonon's help, as silicon does, and could be far more efficient.", "Spin–orbit coupling, which is left out, narrows the least direct gap by 0.35 eV, and may move the onsets by as much. A solar cell's efficiency could be far from this one."]}, "run_times": {"this_property": ["HSE06 single point with band energies (5 atoms, 72 k-points, bands at 1 k-point): 15 s on 16 vCPUs (Intel Xeon).", "r²SCAN+rVV10 single point with independent-particle optics, 2 runs (5 atoms, 147 k-points): 29 s (1 k-point for the optics, 34 empty bands) and 1.8 min (48 empty bands, k·p interpolation between the k-points) on 4 vCPUs (Intel Xeon).", "Together these used 13 vCPU-minutes."]}}